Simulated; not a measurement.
{"formula": "CrZr6I12", "space_group": "R-3", "property": "relaxed structure and formation energy", "method": {"name": "r²SCAN+rVV10", "program": "our DFT code"}, "notes": ["The values with spin–orbit coupling rest on a further run, with no atom moved. All the others leave it out. In our tests on six compounds, our DFT code and VASP differed by 0.01 eV per atom on average in the coupling's effect on the formation energy.", "The hull is built from a list of measured and predicted phases of these elements, in the same method. Most of those were relaxed by a learned potential and then loosely by DFT, which in a few left the potential's cell as it was.", "In our tests the cohesive energies of 22 transition metals missed by 0.4 eV per atom on average, and a compound carries its elements' errors in proportion.", "A label such as I1 counts that element's sites, in the structure's order.", "Our list of phases has no other structure of this formula, so none was compared.", "r²SCAN puts the magnetic metals Cr, Fe and Co too low in energy beside many of their compounds, so this crystal's energy above the hull may be too high."], "caution": "Some of these results are doubtful; see the notes after them.", "values": {"formation_energy_eV_per_atom": -0.992, "energy_above_hull_meV_per_atom": 1, "cohesive_energy_eV_per_atom": 4.0, "band_gap_eV": 1.06, "gap_is_direct": false, "least_direct_gap_eV": 1.09, "density_g_per_cm3": 5.46, "volume_Å3_per_atom": 33.98, "magnetic_order": "none", "formation_energy_with_spin_orbit_eV_per_atom": -0.977, "band_gap_with_spin_orbit_eV": 1.04, "least_direct_gap_with_spin_orbit_eV": 1.08, "dimensions_of_bonding": 3, "is_polar": false, "nearest_neighbours_Å": {"Cr–Zr": 2.46, "Zr–I": 2.91}, "neighbours": {"Cr": "6 Zr at 2.46 Å [octahedron]", "Zr": "1 Cr at 2.46 Å, 5 I at 2.91 to 3.34 Å and 4 Zr (2 at 3.46 and 2 at 3.51 Å)", "I1": "3 Zr (1 at 2.95, 1 at 2.99 and 1 at 3.34 Å)", "I2": "2 Zr at 2.91 Å (73° apart)"}, "lowest_mixture_of_other_formulas": [{"formula": "ZrI2", "space_group": "Pmn2_1", "share_of_atoms": 0.947, "formation_energy_eV_per_atom": -1.048, "structure_is_from": "the Materials Project"}, {"formula": "Cr", "share_of_atoms": 0.053}], "energy_above_that_mixture_meV_per_atom": 1}, "structure": {"cell": {"a": 14.855, "c": 10.134}, "sites": [["Cr", "3a", 0, 0, 0], ["Zr", "18f", 0.0434, 0.151, 0.8578], ["I", "18f", 0.0241, 0.5874, 0.6652], ["I", "18f", 0.0516, 0.1789, 0.3289]], "relaxed_in": "r²SCAN+rVV10", "before_relaxation": {"source": "a calculated one from the Materials Cloud three-dimensional crystals database, as copied in the data set Massive Atomic Diversity", "space_group": "R-3", "cell": {"a": 14.683, "c": 10.088}, "sites": [["Cr", "3a", 0, 0, 0], ["Zr", "18f", 0.0435, 0.152, 0.8581], ["I", "18f", 0.0229, 0.5867, 0.6645], ["I", "18f", 0.0516, 0.1792, 0.3277]]}}, "notes_on_the_results": {"notes": ["DFT reaches this structure both by itself and after a learned potential has taken the relaxation's first steps. No distortion of lower symmetry was looked for, except any that an order of spins or orbitals brings, so the crystal may be unstable against one.", "Through its 5 I, Zr shares an edge with 1 Zr, and corners with 6 Zr (Zr–I–Zr 72 to 172°). That count leaves out Cr.", "The formation energy is relative to antiferromagnetic bcc Cr, ω-Zr (lower in r²SCAN+rVV10 than its usual form) and solid I₂.", "No lower state came from starting with parallel or opposed spins.", "The band gap is indirect, from a point near k = (0.53, 0, 0.08) to the zone-boundary point k = (0.5, 0, 0.5). At their nearest, the two edges' k-points lie 0.26 Å⁻¹ apart. The least direct gap lies at the zone-boundary point k = (0.5, 0, 0.5). Here k is in the reciprocal axes of the conventional cell.", "At its size, the gap in r²SCAN+rVV10 is typically 20 to 40% too narrow, by our tests, and can be under half the real one."], "on_the_method": {"known_error": "On compounds with a large volume per atom in our tests, it missed measured formation enthalpies by 0.06 eV per atom and volumes by 1.7% on average. Its competing phases and elements may have used any of our builds. Put on one zero, their energies agreed within 0.13 meV per atom in nine of ten, but about one magnetic run in fifty ended in another state."}}, "run_times": {"relaxation_and_ground_state": ["Our DFT code, r²SCAN+rVV10 single point, 4 runs (19 atoms): from 11 s (3×3×3 k-mesh, spin-polarised) to 23 s (3×3×3 k-mesh, spin-polarised, light settings) on 16 vCPUs (AMD EPYC), summing to 56 s.", "Our DFT code, r²SCAN+rVV10 single point, 2 runs (19 atoms, 3×3×3 k-mesh): 14 s and 22 s (light settings) on 4 vCPUs (AMD EPYC).", "Our DFT code, r²SCAN+rVV10 relaxation, 2 runs (19 atoms, 3×3×3 k-mesh): 13 s (5 steps) and 16 s (7 steps) on 16 vCPUs (AMD EPYC).", "Our DFT code, r²SCAN+rVV10 single point with band energies, 3 runs (19 atoms, 3×3×3 k-mesh): from 15 s (bands at 19 k-points) to 26 s (bands at 66 k-points) on 16 vCPUs (AMD EPYC), summing to 58 s.", "Our DFT code, r²SCAN+rVV10+SOC single point with band energies (19 atoms, 3×3×3 k-mesh, bands at 9 k-points): 21 s on 16 vCPUs (AMD EPYC).", "Together these used 46 vCPU-minutes."]}}